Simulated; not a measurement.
{"series": "Capture at the levels of Ta_Hf–N_i in monoclinic HfO₂", "what_changes": "the charge", "about": "These values are gathered from the members' own records, and the series may have further members that aren't given here. A pair of members is compared in the methods that have both. The methods disagree on it if two put it in opposite orders, each by more than any stated margin, and it's otherwise too close to tell if one is within that margin. Signs are counted likewise. A percentage is null where the mean size is within the margin. Agreement between methods doesn't show that they're right.", "quantities": [{"quantity": "the level above the valence band, in eV", "methods_and_checks": ["DFT, in supercells of 120 to 224 sites, with the screened hybrid HSE06, r²SCAN with 1/ε∞ of exact exchange (DD-r²SCAN), the middle-range hybrid HISS and plain r²SCAN. Each has its own band edges and its own curves, along the line between the two charges' minima. A small v is a vacancy. HSE06's levels passed their lab check, missing 55 measured ones, mostly in Si, Ge and GaN, by 0.13 eV on average (10% of the gap), while HISS's and r²SCAN's failed it. HSE06's differences within a host missed by 0.14 eV, nearly their own mean size, its only three in oxides were about 0.4 eV too shallow, and no gate oxide or silicon nitride was checked."], "members": [{"member": "(+3/+2)", "note": "Its own record has further notes.", "HSE06": 1.81, "DD-r²SCAN": 2.29, "HISS": 2.43, "r²SCAN": 0.98}, {"member": "(+1/0)", "note": "+1 is never the stable charge.", "HSE06": 2.12, "DD-r²SCAN": 2.59, "HISS": 2.68, "r²SCAN": 1.39}, {"member": "(0/-1)", "note": "-1 is never the stable charge. Its own record has further notes.", "HSE06": 4.15, "DD-r²SCAN": 4.46, "HISS": 4.77, "r²SCAN": 3.16}, {"member": "(-1/-2)", "note": "-1 is never the stable charge. Its own record has further notes. The search for starts, in HSE06 or r²SCAN, met a state well under its own lowest Ta_Hf–N_i(-2), at this charge or another, in which the host had rearranged further or another defect had formed. That state wasn't taken as a start.", "HSE06": 2.81, "DD-r²SCAN": 3.33, "HISS": 3.46, "r²SCAN": 2.1}], "agreement": {"margin": 0.03, "all methods": {"on_each_member's_sign": {"agree": 4, "disagree": 0}, "on_each_pair's_order": {"agree": 6, "disagree": 0}}, "DD-r²SCAN against HSE06": {"on_each_member's_sign": {"agree": 4, "disagree": 0}, "on_each_pair's_order": {"agree": 6, "disagree": 0}, "mean_difference": 0.445, "mean_absolute_difference_as_percent_of_the_mean_size": 16.3, "mean_absolute_difference_in_changes_between_members_as_percent_of_their_mean_size": 8.3}, "HISS against HSE06": {"on_each_member's_sign": {"agree": 4, "disagree": 0}, "on_each_pair's_order": {"agree": 6, "disagree": 0}, "mean_difference": 0.612, "mean_absolute_difference_as_percent_of_the_mean_size": 22.5, "mean_absolute_difference_in_changes_between_members_as_percent_of_their_mean_size": 3.5}, "r²SCAN against HSE06": {"on_each_member's_sign": {"agree": 4, "disagree": 0}, "on_each_pair's_order": {"agree": 6, "disagree": 0}, "mean_difference": -0.815, "mean_absolute_difference_as_percent_of_the_mean_size": 29.9, "mean_absolute_difference_in_changes_between_members_as_percent_of_their_mean_size": 12.2}}}, {"quantity": "the mean of the two charges' relaxation energies, in eV", "methods_and_checks": ["DFT, in supercells of 120 to 224 sites, with the screened hybrid HSE06, r²SCAN with 1/ε∞ of exact exchange (DD-r²SCAN), the middle-range hybrid HISS and plain r²SCAN. Each has its own band edges and its own curves, along the line between the two charges' minima. A small v is a vacancy. These missed their lab check: 20 in HSE06, mostly in GaN, were too large by 0.17 eV on average (53% of their mean), as an offset and not a factor, though changes within a host were good to 28%."], "members": [{"member": "(+3/+2)", "note": "Its own record has further notes. r²SCAN's rests on an extended curve.", "HSE06": 1.93, "DD-r²SCAN": 2.01, "HISS": 2.05, "r²SCAN": 1.84}, {"member": "(+1/0)", "note": "+1 is never the stable charge.", "HSE06": 1.55, "DD-r²SCAN": 1.61, "HISS": 1.68, "r²SCAN": 1.38}, {"member": "(0/-1)", "note": "-1 is never the stable charge. Its own record has further notes. r²SCAN's rests on an extended curve.", "HSE06": 2.26, "DD-r²SCAN": 2.36, "HISS": 2.42}, {"member": "(-1/-2)", "note": "-1 is never the stable charge. Its own record has further notes.", "HSE06": 1.76, "DD-r²SCAN": 1.8, "HISS": 1.88, "r²SCAN": 1.59}]}, {"quantity": "the classical barrier to capturing an electron, in eV, where the level is in the gap and the curves give one under 2.5", "methods_and_checks": ["DFT, in supercells of 120 to 224 sites, with the screened hybrid HSE06, r²SCAN with 1/ε∞ of exact exchange (DD-r²SCAN), the middle-range hybrid HISS and plain r²SCAN. Each has its own band edges and its own curves, along the line between the two charges' minima. A small v is a vacancy. These missed their lab check: half of 16 in HSE06 were 0.12 to 2.3 eV where the measured activation energy is under 0.09, so a high one doesn't show that the real capture is slow."], "members": [{"member": "(+3/+2)", "note": "Its own record has further notes. HSE06's is not found, as the level stops moving."}, {"member": "(+1/0)", "note": "+1 is never the stable charge."}, {"member": "(0/-1)", "note": "-1 is never the stable charge. Its own record has further notes. HSE06's, DD-r²SCAN's, HISS's and r²SCAN's rest on an extended curve."}, {"member": "(-1/-2)", "note": "-1 is never the stable charge. Its own record has further notes."}]}, {"quantity": "the classical barrier to capturing a hole, in eV, where the level is in the gap and the curves give one under 2.5", "methods_and_checks": ["DFT, in supercells of 120 to 224 sites, with the screened hybrid HSE06, r²SCAN with 1/ε∞ of exact exchange (DD-r²SCAN), the middle-range hybrid HISS and plain r²SCAN. Each has its own band edges and its own curves, along the line between the two charges' minima. A small v is a vacancy. These missed their lab check: half of 16 in HSE06 were 0.12 to 2.3 eV where the measured activation energy is under 0.09, so a high one doesn't show that the real capture is slow."], "members": [{"member": "(+3/+2)", "note": "Its own record has further notes. r²SCAN's rests on an extended curve.", "HSE06": 0.0, "DD-r²SCAN": 0.03, "HISS": 0.03}, {"member": "(+1/0)", "note": "+1 is never the stable charge. HSE06's and r²SCAN's rest on an extended curve.", "HSE06": 0.09, "r²SCAN": 0.0}, {"member": "(0/-1)", "note": "-1 is never the stable charge. Its own record has further notes.", "r²SCAN": 0.08}, {"member": "(-1/-2)", "note": "-1 is never the stable charge. Its own record has further notes. HSE06's, DD-r²SCAN's, HISS's and r²SCAN's rest on an extended curve.", "r²SCAN": 0.03}]}]}